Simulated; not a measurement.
{"formula": "Fr2AgAmBr6", "space_group": "Fm-3m", "property": "band gap", "method": {"name": "HSE06, without phonons or spin–orbit coupling", "program": "our DFT code", "known_error": "We have no test on such magnets, and in our tests on four magnetic dioxides of actinides HSE06 missed the measured gap by 0.3 eV on average."}, "notes": ["Whether the gap is direct is judged in the zone of the magnetic cell, which is twice as large as the crystal's primitive cell and folds its bands.", "With americium this gap may depend on the code: in our one test, of its diiodide, VASP's was 0.4 eV narrower than our DFT code's.", "Spin–orbit coupling, which is left out, splits a partly filled f shell, and may change this gap markedly.", "The remaining notes are on the crystal's structure and ground state.", "Nearly all the compounds of Am and Fr from which the hull is built are copies of like elements' compounds, so a missing competing phase is likelier than usual.", "A partly filled 5f shell has several states in r²SCAN, and a calculation can end in one that is up to 0.1 eV per atom above the lowest, with another gap and another ranking of the magnetic orders. In our tests against measurement, r²SCAN bound trivalent americium too weakly, by about 0.8 eV for each Am atom, and tetravalent by 0.4. So it can make americium divalent where it really isn't.", "The ground state's moments on americium are the spins alone, without the orbital moments that spin–orbit coupling brings. In trivalent americium, the usual kind, the orbital moment cancels the spin, so americium may really have no moment.", "r²SCAN puts the filled 5f levels of americium too high and the empty ones too low, so the real gap may be much wider than r²SCAN's, as it was by 1.5 to 2 eV in our tests of three dioxides.", "r²SCAN+rVV10 can choose the wrong magnetic order, or give one to a crystal that really has none."], "caution": "The crystal's structure or ground state is in some doubt; see the notes after the results.", "values": {"band_gap_eV": 2.0, "gap_type": "indirect", "least_direct_gap_eV": 2.04, "band_gap_with_spin_orbit_eV": null}, "structure": {"cell": {"a": 11.298}, "sites": [["Fr", "8c", 0.25, 0.25, 0.25], ["Ag", "4a", 0, 0, 0], ["Am", "4b", 0.5, 0.5, 0.5], ["Br", "24e", 0.2485, 0, 0]], "relaxed_in": "r²SCAN+rVV10", "starting_structure": "a guess, made by putting other elements into another crystal's structure, with its cell estimated from like compounds, by learned potentials and a fit to DFT's volumes"}, "ground_state": {"method": "r²SCAN+rVV10", "program": "our DFT code", "energy_above_hull_meV_per_atom": 0, "band_gap_eV": 0.27, "band_gap_with_spin_orbit_eV": 0.29, "magnetic_order": "antiferromagnetic"}, "notes_on_the_results": {"notes": ["HSE06 with spin–orbit coupling isn't set up here for magnets. The change that the coupling makes in r²SCAN+rVV10 would leave a gap of 2.02 eV, but what it does to this partly filled shell there needn't hold in HSE06.", "The remaining notes are on the crystal's structure and ground state.", "A distortion to a lower symmetry strains the crystal by up to 1.0% and shifts atoms by up to 0.02 Å, which is averaged out in the structure that is given."]}, "run_times": {"this_property": ["Our DFT code, HSE06 single point with band energies, 2 runs (20 atoms, 9 k-points, bands at 3 k-points, spin-polarised): 8.5 to 14 min each on 32 vCPUs (Intel Xeon).", "Our DFT code, PBEsol+U single point, 2 runs (20 atoms, 4 k-points, spin-polarised): 31 to 39 s each on 4 vCPUs (Intel Xeon).", "Our DFT code, PBEsol+U search for the lowest filling of the orbitals (20 atoms, 4 k-points, spin-polarised, light settings): 97 s on 4 vCPUs (Intel Xeon).", "Together these used 12 vCPU-hours."]}}